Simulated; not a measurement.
{"formula": "DyPtAl", "space_group": "Pnma", "property": "plasma frequency and Fermi velocity", "method": {"name": "r²SCAN", "program": "Our DFT code and BoltzTraP2 26.3.1", "known_error": "In our tests on 28 metals, its plasma frequencies missed the measured ones by 13% in the median and were mostly too high, most of all in the magnets Fe and FeSn, at 1.7 and 2.6 times the measured."}, "notes": ["BoltzTraP2 interpolated the bands from 1001 irreducible k-points. The sums over the Fermi surface are at 300 K, without spin–orbit coupling. The plasma frequency is Drude's, unscreened. All electrons are taken to have one mean free path λ, which isn't calculated. Correlations that make electrons heavier are left out.", "The remaining notes are on the crystal's structure and ground state.", "Dy is calculated as trivalent, with its 4f electrons held in the core, so their moment and levels are left out. Its PAW file is pslibrary's, regenerated with an added f projector that was set by agreement with VASP.", "The ground state's values with spin–orbit coupling are our DFT code's without it, plus the changes that VASP finds in r²SCAN, since our DFT code can't add it with our PAW files that hold 4f electrons in the core."], "caution": "The crystal's structure or ground state is in some doubt; see the notes after the results.", "structure": {"cell": {"a": 6.876, "b": 4.403, "c": 7.711}, "sites": [["Dy", "4c", 0.0296, 0.25, 0.1811], ["Pt", "4c", 0.2726, 0.25, 0.8833], ["Al", "4c", 0.1437, 0.25, 0.5638]], "relaxed_in": "r²SCAN", "starting_structure": "a calculated one from the Materials Project"}, "values": {"plasma_frequency_eV": 3.57, "rms_fermi_velocity_1e5_m_per_s": 4.6, "resistivity_times_mean_free_path_1e-16_ohm_m2": 19.8, "lowest_plasma_frequency_eV": 2.84, "highest_plasma_frequency_eV": 3.91, "resistivity_times_mean_free_path_along_best_axis_1e-16_ohm_m2": 17.0, "resistivity_times_mean_free_path_along_worst_axis_1e-16_ohm_m2": 26.0}, "ground_state": {"method": "r²SCAN", "program": "our DFT code", "energy_above_hull_meV_per_atom": 0, "magnetic_order_without_4f_moments": "none"}, "notes_on_the_results": {"notes": ["The plasma frequency is 3.91 eV along b, 3.87 along a and 2.84 along c, with a root mean square of 3.57. On their own k-mesh, these sums have 0.45 states per eV and atom at the Fermi level.", "The resistivity times λ is 17.0 × 10⁻¹⁶ Ω m² along b, 18.4 along a and 26.0 along c, with a harmonic mean of 19.8.", "The remaining notes are on the crystal's structure and ground state.", "Learned potentials relaxed some other structures of this formula and put them higher, and DFT didn't calculate them, so one may still be lower."]}, "run_times": {"this_property": ["Our DFT code, r²SCAN single point with band energies, 7 runs (12 atoms, 180 k-points): from 11 s (bands at 164 k-points) to 36 s (bands at 1,001 k-points) on 16 vCPUs (AMD EPYC), summing to 2.2 min.", "BoltzTraP2, band interpolation and Boltzmann transport, 4 runs (12 atoms, 8 bands): from 6 s (69 irreducible k-points) to 12 s (1,001 irreducible k-points) on 4 vCPUs (AMD EPYC), summing to 31 s.", "Together these used 37 vCPU-minutes."]}}